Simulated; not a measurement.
{"formula": "C12H8N4S", "space_group": "C2/c", "property": "relaxed structure and formation energy", "method": {"name": "r²SCAN+rVV10", "program": "dft", "known_error": "On molecular and organic crystals with hydrogen in our tests, none with a Hubbard U, it put 14 formation energies 0.1 eV per atom below their measured enthalpies, and made volumes 5% too small, on average. Its competing phases and elements may have used any of our builds. Put on one zero, their energies agreed within 0.13 meV per atom in nine of ten, but about one magnetic run in fifty ended in another state."}, "notes": ["The hull is built from a list of measured and predicted phases of these elements, in the same method. Most of those were relaxed by a learned potential and then loosely by DFT, which in a few left the potential's cell as it was.", "The formation energy leaves out zero-point energy, which matters with so much hydrogen.", "The cohesive energy is relative to free atoms, and not to free molecules.", "An organic compound can lie far above the hull and still keep, since its bonds change only over high barriers.", "The groups are judged by their atoms' distances, and leave out bonds to metals.", "A label such as C1 counts that element's sites, in the structure's order.", "The formation energy is relative to graphite, H₂ molecules, N₂ molecules and orthorhombic S₈.", "Our list of phases has no other structure of this formula, so none was compared.", "In a crystal of molecules, the gap in r²SCAN+rVV10 was typically 35 to 45% narrower than by G₀W₀ in our tests."], "values": {"formation_energy_eV_per_atom": 0.093, "energy_above_hull_meV_per_atom": 266, "cohesive_energy_eV_per_atom": 5.25, "band_gap_eV": 2.8, "gap_is_direct": false, "least_direct_gap_eV": 2.89, "density_g_per_cm3": 1.61, "volume_Å3_per_atom": 9.9, "magnetic_order": "none", "covalent_groups_of_non_metals_per_formula_unit": {"C12H8N4S": 1}, "dimensions_of_bonding": 0, "is_polar": false, "nearest_neighbours_Å": {"C–H": 1.08, "C–N": 1.31, "C–C": 1.38, "C–S": 1.73}, "neighbours": {"C1": "1 N at 1.31 Å, 1 C at 1.45 Å (N–C–C 124°) and 1 S at 1.73 Å", "C2": "3 C (2 at 1.40 and 1 at 1.45 Å)", "C3 and C5": "1 H at 1.08 to 1.09 Å and 2 C at 1.38 to 1.40 Å (C–C–C 119°)", "C4 and C6": "1 H at 1.08 to 1.09 Å, 1 N at 1.33 to 1.34 Å and 1 C at 1.39 to 1.40 Å (N–C–C 123 to 124°)", "H1, H2, H3 and H4": "1 C at 1.08 to 1.09 Å", "N1": "1 C at 1.31 Å and 1 N at 1.35 Å (C–N–N 113°)", "N2": "2 C at 1.33 and 1.34 Å (118° apart)", "S": "2 C at 1.73 Å (87° apart)"}, "lowest_mixture_of_other_formulas": [{"formula": "C", "share_of_atoms": 0.427}, {"formula": "C3H6N6", "space_group": "P2_1/c", "share_of_atoms": 0.267, "formation_energy_eV_per_atom": -0.23}, {"formula": "(NH4)2S", "space_group": "Fm-3m", "share_of_atoms": 0.257, "formation_energy_eV_per_atom": -0.377, "structure_is_from": "OQMD"}, {"formula": "(NH4)2S5", "space_group": "P2_1/c", "share_of_atoms": 0.05, "formation_energy_eV_per_atom": -0.3, "structure_is_from": "the Materials Project"}], "energy_above_that_mixture_meV_per_atom": 266}, "structure": {"cell": {"a": 26.332, "b": 5.685, "c": 6.838, "beta": 104.65}, "sites": [["C", "8f", 0.0447, 0.1493, 0.2429], ["C", "8f", 0.0984, 0.1992, 0.2364], ["C", "8f", 0.1131, 0.4177, 0.175], ["C", "8f", 0.1375, 0.0279, 0.2957], ["C", "8f", 0.1649, 0.4525, 0.1713], ["C", "8f", 0.2005, 0.2685, 0.228], ["H", "8f", 0.0843, 0.4428, 0.6314], ["H", "8f", 0.1276, 0.1406, 0.8508], ["H", "8f", 0.1779, 0.3802, 0.6252], ["H", "8f", 0.241, 0.2916, 0.2218], ["N", "8f", 0.0253, 0.0634, 0.7461], ["N", "8f", 0.1872, 0.06, 0.2912], ["S", "4e", 0, 0.3697, 0.25]], "relaxed_in": "r²SCAN+rVV10", "before_relaxation": {"source": "a measured one from the Crystallography Open Database", "space_group": "C2/c", "cell": {"a": 26.367, "b": 5.77, "c": 7.136, "beta": 102.88}, "sites": [["C", "8f", 0.0442, 0.1474, 0.2398], ["C", "8f", 0.0982, 0.1978, 0.2295], ["C", "8f", 0.1127, 0.4102, 0.1669], ["C", "8f", 0.1365, 0.0307, 0.2853], ["C", "8f", 0.1642, 0.4446, 0.1609], ["C", "8f", 0.1991, 0.2662, 0.2162], ["H", "8f", 0.0878, 0.4704, 0.6289], ["H", "8f", 0.1267, 0.1136, 0.8306], ["H", "8f", 0.1753, 0.4115, 0.6193], ["H", "8f", 0.2343, 0.2905, 0.2093], ["N", "8f", 0.0256, 0.0619, 0.7439], ["N", "8f", 0.1863, 0.0615, 0.2788], ["S", "4e", 0, 0.3642, 0.25]]}}, "measured": ["Measured at 173 K: a = 26.367 Å, b = 5.770 Å, c = 7.136 Å and β = 102.88° (Zeitschrift für Kristallographie - New Crystal Structures 223, 277, 2008; COD 8102301). The relaxed volume is 6.4% smaller. In the measured cell, the relaxed fractional coordinates put every atom but H within 0.09 Å of its measured place, and every H within 0.21 Å. A measured place of H is often rough, above all where it was found with X-rays, which hardly see H and put it too near the atom that it is bonded to."], "notes_on_the_results": {"notes": ["DFT reaches this structure both by itself and after a learned potential has taken the relaxation's first steps. No distortion of lower symmetry was looked for, except any that an order of spins or orbitals brings, so the crystal may be unstable against one.", "Its volume ends 6% smaller than in the measured structure from which it began. The calculation leaves out thermal and zero-point expansion.", "The strongest bonds, judged by their lengths, form separate C₁₂H₈N₄S groups, and the shortest contact between those is H–H at 2.34 Å. Between atoms other than H it is N–S at 3.29 Å.", "No moments survive from a start with parallel spins.", "The band gap is indirect, from a point near k = (0.4, 0, −0.36) to the zone-boundary point k = (0.5, 0.5, 0). The least direct gap lies at a point near k = (0, 0.13, 0). Here k is in the reciprocal axes of the conventional cell."]}, "run_times": {"relaxation_and_ground_state": ["The learned potential PET-MAD, first guess at the structure, which DFT may not use (50 atoms): 43 s on 4 vCPUs (AMD EPYC).", "r²SCAN+rVV10 single point, 2 runs (50 atoms, spin-polarised): 10 s (15 k-points) and 12 s (25 k-points) on 16 vCPUs (AMD EPYC).", "r²SCAN+rVV10 relaxation, 5 runs (50 atoms): from 9 s (25 k-points, 2 steps) to 26 s (15 k-points, 14 steps) on 16 vCPUs (AMD EPYC), summing to 77 s.", "r²SCAN+rVV10 single point with band energies, 3 runs (50 atoms, 25 k-points): from 7 s (bands at 10 k-points) to 15 s (bands at 55 k-points) on 16 vCPUs (AMD EPYC), summing to 31 s.", "Together these used 38 vCPU-minutes."]}}